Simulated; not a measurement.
{"formula": "CaLa3Ir", "space_group": "P-1", "property": "orbital make-up of the electronic states", "method": {"name": "r²SCAN, with Löwdin's projections of the states", "program": "our DFT code", "known_error": "In our tests on 61 crystals, our DFT code and VASP agreed within 0.05 eV on a centre and 1 point on a share nine times in ten, but another choice of orbitals often changes a share by 10 to 60% of itself, and typically moves a centre by 0.1 eV, or by 0.3 for an early metal's d and 0.7 for a metal's p."}, "notes": ["Our DFT code projects the states on free atoms' orbitals, made orthogonal by Löwdin's method, and our own script averages over energy, so counts and shares are approximate.", "The values leave out spin–orbit coupling.", "The remaining notes are on the crystal's structure and ground state.", "r²SCAN can give a metal moments that are too large, or that the real one lacks, and can choose the wrong order."], "structure": {"cell": {"a": 6.979, "b": 7.091, "c": 7.998, "alpha": 87.14, "beta": 70.24, "gamma": 79.06}, "sites": [["Ca", "2i", 0.251, 0.1185, 0.179], ["La", "2i", 0.2448, 0.6154, 0.9621], ["La", "2i", 0.2525, 0.6231, 0.4499], ["La", "2i", 0.2617, 0.1139, 0.6834], ["Ir", "2i", 0.5022, 0.2585, 0.3545]], "relaxed_in": "r²SCAN", "starting_structure": "a calculated one from the Open Quantum Materials Database"}, "values": {"filled_shells": null, "shares_at_the_fermi_level_percent": null}, "ground_state": {"method": "r²SCAN", "program": "our DFT code", "energy_above_hull_meV_per_atom": 32, "magnetic_order": "ferromagnetic"}, "notes_on_the_results": {"notes": ["A run for this analysis departs from the ground state's: a moment differs by 0.45 μB. So one of the two isn't converged, or they are in different states. For that reason its figures, which follow, don't count as the crystal's values. Filled states per atom, of the shells that this analysis covers, with their centre, and in brackets their mean energies around the 10% and the 90% mark: La 5d, 2.2 electrons at −1.51 eV (−3.41 to −0.18); La 4f, 0.1 electrons at −2.05 eV (−3.37 to −0.16); Ir 5d, 8.0 electrons at −3.01 eV (−3.47 to −2.57). Energies are from the Fermi level, and states are counted down to −12 eV, or −17 for La 5d. A shell may have gaps between its marks, and a little weight in a distant band can pull either one far out. The d shell of La is wide enough to take in part of its neighbours' states, so its count can be too high. The f shell of La is empty in the free atom, so what is counted in it is mixed in from other states, and depends much on the projection.", "A run for this analysis departs from the ground state's: a moment differs by 0.45 μB. So one of the two isn't converged, or they are in different states. For that reason its figures, which follow, don't count as the crystal's values. States at the Fermi level, per eV and per atom of each element: Ca 3d 0.423, La 5d 1.133, La 4f 0.096 and Ir 5d 0.123. So the states there are 8% Ca 3d, 68% La 5d, 6% La 4f, 2% Ir 5d and 15% in other orbitals. The d shells of Ca and La are wide enough to take in part of their neighbours' states, so their shares can be too high. The f shell of La is empty in the free atom, so its share depends much on the projection. All the states, of both spins, per eV and atom: 1.001 at the Fermi level. Below it they average 1.038 over 0.3 eV and 0.829 over 1.5 eV, and above it 1.170 and 1.542. Within 1.5 eV of the Fermi level, and averaged over about 0.1 eV, that density is highest (2.26) at the upper end of that range. It is lowest (0.55) at the lower end of that range."]}, "run_times": {"this_property": ["Our DFT code, r²SCAN single point with density of states, 8 runs (10 atoms, 900-point k-mesh for the density of states, spin-polarised): from 6.5 min (150 k-points) to 25 min (504 k-points) on 16 vCPUs, summing to 2.1 h.", "Of these, the runs added for the analysis of the shells (methods run: r²SCAN) used 20 vCPU-hours.", "Of these, the runs added for the analysis of the Fermi level (methods run: r²SCAN) used 14 vCPU-hours.", "A calculation may also rest on runs that weren't added for it."]}}